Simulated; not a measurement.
{"formula": "Sr2VWO6", "space_group": "Fm-3m", "property": "refractive index and optical absorption", "method": {"name": "r²SCAN+U by independent particles, moved to HSE06's gap, without excitons, local fields, phonons or spin–orbit coupling", "program": "dft", "known_error": "We have no test on magnets, and in our tests on 54 other crystals with direct gaps over 1.2 eV, it missed the refractive index measured below the gap by 3% on average."}, "notes": ["In a magnet one shift for all transitions is crude, and those within an ion's own shell, which colour many such crystals, are missing. Its magnetic order, with its orbitals, has less symmetry than the given structure, and so adds to any difference between polarisations. Domains, or warmth, would average that part out. If p, d or f levels of W form a band edge, spin–orbit coupling mixes them, which can brighten a weak or forbidden transition, though not one that parity forbids.", "HSE06 can hold up moments and open a false gap in a compound that is really a metal, as many with one d electron or a mixed valence are.", "The onsets share the error of HSE06's gap. In our tests on seven magnetic oxides of Ti or V, HSE06's gap was 0.9 to 2.2 eV wider than the measured one.", "The remaining notes are on the crystal's structure and ground state.", "In our tests on oxides, the gap in r²SCAN with a U missed measured ones by 0.5 eV on average, and was about as often too wide as too narrow.", "r²SCAN+U can choose the wrong magnetic order, or give one to a crystal that really has none."], "caution": "Some of these results are doubtful; see the notes after them.", "structure": {"cell": {"a": 7.925}, "sites": [["Sr", "8c", 0.25, 0.25, 0.25], ["V", "4a", 0, 0, 0], ["W", "4b", 0.5, 0.5, 0.5], ["O", "24e", 0.2569, 0, 0]], "relaxed_in": "r²SCAN+U (U = 1 eV on V and 3 eV on W)", "starting_structure": "a calculated one from the Materials Project"}, "values": {"refractive_index_at_long_wavelengths": 3.09, "electronic_permittivity": 9.53, "refractive_index_at_589_nm": 0.85, "abbe_number": null, "onset_of_direct_absorption_at_1_per_μm_eV": 1.41, "onset_above_band_gap_eV": 0.54, "onset_of_direct_absorption_at_10_per_μm_eV": 1.46, "direct_absorption_at_589_nm_per_μm": 56, "efficiency_of_an_ideal_solar_cell_0.5_μm_thick_by_direct_absorption_percent": 16.3}, "ground_state": {"method": "r²SCAN+U", "program": "dft", "energy_above_hull_meV_per_atom": 0, "magnetic_order": "antiferromagnetic"}, "notes_on_the_results": {"notes": ["Every transition is moved up by 0.27 eV, which makes the least direct gap 1.19 eV, as in HSE06. The band gap in HSE06 is 0.87 eV, and without phonons nothing is absorbed between the two.", "The transition across r²SCAN+U's least direct gap is weak: its Kane energy 2|p|²/m is 0.02 eV, as a mean over polarisations. That is summed over the 2 transitions within about 0.03 eV of the lowest. The first transition at that point whose mean Kane energy is 1 eV or more lies 0.61 eV higher.", "The polarisations' onsets lie close together: their spread, from where one reaches 1 per μm to where all do, is 0.05 eV.", "Up to 8 eV, the mean ε₂, smoothed by 0.1 eV, has peaks of 30 at 1.7 eV and 7.1 at 5.4 eV.", "Light of 589 nm lies above the direct gap, so the index there is the real part of a complex one, which we haven't tested and which can change fast with the wavelength. The mean index doesn't rise from 656 nm to 486, where it is 1.74 and 0.36, so it has no Abbe number.", "Sunlight (AM1.5G) offers 52.1 mA/cm² above the band gap of 0.87 eV, of which a film 500 nm thick on a mirror, with no reflection at its front, absorbs 31.0 by direct transitions. With only the radiative loss of a perfect absorber with that gap, a film's efficiency would be 16.3%. With so indirect a gap a real film also absorbs with a phonon's help, as silicon does, and could be far more efficient.", "The order of its spins splits polarisations that the given structure makes alike, so the spread of the onsets is unsure, and the birefringence may owe something to that order.", "The remaining notes are on the crystal's structure and ground state.", "The lowest calculated mixture of competing phases rests on the fitted energy of W, with which that metal's compounds are usually off by 0.1 eV for each of its atoms, and seldom by over 0.3. Alloys and other metal-rich compounds of W are left out in r²SCAN+U, and one of them might lower the mixture."]}, "run_times": {"this_property": ["HSE06 single point, 2 runs (20 atoms, 32 k-points, spin-polarised): 30 to 31 s each on 16 vCPUs (Intel Xeon).", "PBEsol+U single point (20 atoms, 18 k-points, spin-polarised): 10 s on 4 vCPUs (Intel Xeon).", "r²SCAN+U single point with independent-particle optics (20 atoms, 150 k-points, 75-point k-mesh for the optics, 179 bands, k·p interpolation between the k-points, spin-polarised): 57 s on 16 vCPUs (Intel Xeon).", "r²SCAN+U single point with independent-particle optics (20 atoms, 150 k-points, 1 k-point for the optics, 66 empty bands, spin-polarised): 34 s on 16 vCPUs (Intel Xeon).", "Together these used 41 vCPU-minutes."]}}